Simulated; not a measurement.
{"formula": "GaMoF6", "space_group": "R-3", "property": "magnetic ground state among collinear orders", "method": {"name": "r²SCAN+U (U = 2.7 eV on Mo)", "program": "dft", "known_error": "On oxides and halides with a U in our tests, it told rightly whether a magnet has a net moment or is an antiferromagnet in 158 of 184, missed measured ordered moments by 0.3 μB on average, and gave an order to 10 of 11 that really have none. Its competing phases and elements may have used one too. Put on one zero, their energies agreed within 0.13 meV per atom in nine of ten, but about one magnetic run in fifty ended in another state."}, "notes": ["The moments are spins alone, and a site's is that within a sphere whose radius is about 0.4 of its atom's shortest bond. That holds only a third to three quarters of a 4d or 5d ion's spin.", "The gap in r²SCAN+U may be too narrow, but a U on Mo or W can also open a gap in a crystal that is really a metal."], "caution": "Some of these results are doubtful; see the notes after them.", "structure": {"cell": {"a": 5.059, "c": 13.78}, "sites": [["Ga", "3a", 0, 0, 0], ["Mo", "3b", 0, 0, 0.5], ["F", "18f", 0.0181, 0.3748, 0.746]], "relaxed_in": "r²SCAN+U (U = 2.7 eV on Mo)", "starting_structure": "a calculated one, made by putting other elements into a structure from the Materials Project or the Crystallography Open Database and relaxing it with the learned potential PET-OMat"}, "values": {"magnetic_order": "ferromagnetic", "kind_of_order_is_decided_in_this_method": false, "net_moment_μB_per_formula_unit": 3.0, "magnetisation_T": 0.34, "site_moments_μB": {"Mo": 1.78}, "list_of_orders": [{"order": "spins opposed in 2/3 of the Mo–Mo pairs at 5.06 Å and 1/3 at 5.44 Å", "energy_meV_per_magnetic_atom": -0.1}, {"order": "parallel spins", "energy_meV_per_magnetic_atom": 0}, {"order": "spins opposed in 2/3 of the Mo–Mo pairs at 5.06 Å and 2/3 at 5.44 Å", "energy_meV_per_magnetic_atom": 0.1}, {"order": "spins opposed in none of the Mo–Mo pairs at 5.06 Å and all at 5.44 Å", "energy_meV_per_magnetic_atom": 0.6}]}, "ground_state": {"method": "r²SCAN+U", "program": "dft", "energy_above_hull_meV_per_atom": 0}, "notes_on_the_results": {"notes": ["By their coarse meshes of k-points, the list's energies can be several meV off.", "The lowest orders that were compared lie within 1 meV per magnetic atom of each other, so in this method the crystal would order only below about 10 K, if at all, unless other pairs of spins couple more strongly.", "The magnetic order is undecided, since the lowest states are too close to rank with confidence. One of them has opposed spins and no net moment, and the values are for another.", "No state is clearly lower than this one, of those found from five collinear starts. The list's distances and energies, per Mo, are from rougher runs with fewer k-points, on the structure relaxed from parallel spins. With the full k-points, and relaxed only where that promised a gain, the best other state lies 0.1 meV per Mo lower. That is so slight that parallel spins are shown by convention. The gap depends on the order: in r²SCAN+U and on the same k-points, another state, with opposed spins and no net moment, has a gap that is 0.12 eV wider. The list leaves out the state without moments, which lies at +3225."]}}